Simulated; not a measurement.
{"formula": "Mg2SeS", "space_group": "I-42d", "property": "spin–orbit splittings at the band edges", "method": {"name": "r²SCAN with spin–orbit coupling", "program": "dft", "known_error": "In our tests on 11 semiconductors with no atom heavier than tellurium, r²SCAN's split-off energies were typically 5% under the measured ones (in Carrier and Wei, arXiv:cond-mat/0403409), while its gaps are usually too narrow, and its spin splittings have had only one test against measurement (Sakano et al., arXiv:1205.3005)."}, "notes": ["The bands, and so the gap, were made self-consistent with spin–orbit coupling, with no atom moved.", "The remaining notes are on the crystal's structure and ground state.", "The gap in r²SCAN is typically 20 to 30% too narrow, by our tests."], "structure": {"cell": {"a": 5.806, "c": 11.587}, "sites": [["Mg", "8d", 0.266, 0.25, 0.125], ["Se", "4a", 0, 0, 0], ["S", "4b", 0, 0, 0.5]], "relaxed_in": "r²SCAN", "starting_structure": "a calculated one from the Alexandria database"}, "values": {"r²SCAN_gap_without_the_coupling_eV": 3.64, "r²SCAN_gap_with_the_coupling_eV": 3.57, "valence_top_at": "Γ", "conduction_bottom_at": "Γ", "valence_split_off_energy_eV": 0.26, "valence_spin_splitting_meV": 0, "valence_spin_splitting_coefficient_α_eV_Å": "under 0.05", "conduction_spin_splitting_meV": 0, "conduction_spin_splitting_coefficient_α_eV_Å": "under 0.05"}, "ground_state": {"method": "r²SCAN", "program": "dft", "energy_above_hull_meV_per_atom": 22, "magnetic_order": "none"}, "notes_on_the_results": {"notes": ["Without the coupling, the valence edge at Γ has three levels within 67 meV. With it, the second pair of levels there lies 54 meV lower than the first, and the third 290 meV lower. That fits one threefold level which the crystal field has split, with a split-off energy of 257 meV, though the levels' orbitals weren't examined.", "Without the coupling, the conduction edge isn't a threefold level that lies clear of the other bands, so it gets no split-off energy.", "Spins at the valence edge: the band's two branches lie within 1 meV of each other. Near Γ they have no splitting that is linear in k, or one with a coefficient under 0.05 eV Å.", "Spins at the conduction edge: the band's two branches lie within 1 meV of each other. Near Γ they have no splitting that is linear in k, or one with a coefficient under 0.05 eV Å."]}, "run_times": {"this_property": ["r²SCAN+SOC single point with band energies (8 atoms, 75 k-points, with a search for the band edges over many further k-points): 19 s on 16 vCPUs (AMD EPYC)."]}}